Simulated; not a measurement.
{"formula": "CaIrO3", "space_group": "Cmcm", "property": "barrier to an atom's migration", "of": {"atom": "Ca", "mechanism": "interstitial", "path": "the easiest that leads in all three directions"}, "method": {"name": "r²SCAN in a supercell, on paths from nudged elastic bands in the learned potential PET-OMat", "program": "The DFT code, with UPET 0.3.1 and ASE 3.30 for the paths", "known_error": ""}, "notes": ["The barrier is the least energy, above the lowest form of one isolated interstitial, at which the hops that were found join into one network in three directions. The energy to make the interstitial, its binding to other defects, and zero-point motion are left out.", "The potential's own figures, the hops' lengths and the size corrections come from structures that the learned potential PET-OMat relaxed and DFT didn't. The potential was trained on PBE.", "Each energy has its own size correction, for the strain between the defect and its periodic copies, which the potential finds in a cell of 300 atoms.", "The search follows a limited number of forms and hops, and can miss a lower path.", "Fixed settings of the search for hops, unless a run says otherwise: BFGS relaxes the defect's forms to 0.015 eV/Å or for 150 steps, whichever comes first. Each hop is first relaxed halfway along, in up to 5 of the roomiest ways past the atoms in between. Only hops that may bear on a barrier, and a few more, get a band, by one of those ways. Another way gets one only if its middle lies below that band's top, so a lower way can be missed. A band starts with 5 to 9 images between its ends, and has springs of 1 eV/Å² and the improved tangent. FIRE moves it to 0.3 eV/Å or for 25 steps, and then, with its top image climbing and looser limits for the others, to 0.04 eV/Å or for 80 steps. A band that passes a resting place is split there. A top image that hasn't settled is then moved on its own, by BFGS. A hop is given up if its ends relax to other places, if over 0.12 eV/Å is left on its top image, or if an atom jumps over 2.2 Å between images. In a larger cell BFGS relaxes each form and saddle to 0.01 eV/Å or for 110 steps, with a saddle kept from moving along its unstable mode, or along its band if none is found. It counts as lost there if its fastest atom's distance to one of its 4 nearest neighbours changes by over 0.3 Å. Any band still running 120 minutes into the search is stopped, and so is any relaxation at 180 minutes.", "Fixed settings of the denser bands in PET-OMat: up to 12 hops that still have no saddle, and may decide the easiest path or the barrier that was asked for, get such bands from two starts, and keep the lower. Those have 7 to 35 images between their ends, whatever number the run has set, and springs of 5 eV/Å². FIRE moves them whole for up to 250 steps, and only then do their top images climb, by BFGS. They are given up 220 minutes into the search, and in this potential the search's other two limits on time are 180 minutes longer than usual.", "Fixed settings of DFT's correction of a hop: it takes up to 10 quasi-Newton steps, which start from the potential's force constants and move no atom over 0.2 Å. They end once the next is predicted to change the energy by under 0.02 eV, or 0.06 after the last that is allowed, and that change is added. A saddle whose first forces reach 0.15 eV/Å (rms) is also tested by a step off it, if any step is left.", "The values leave out spin–orbit coupling.", "The remaining notes are on the crystal's structure and ground state.", "Without a U, r²SCAN can turn an insulating oxide or halide with moments into a metal.", "The magnetic orders were compared without spin–orbit coupling, which is strong on Ir, and can change which is lowest.", "r²SCAN can give a metal moments that are too large, or that the real one lacks, and can choose the wrong order."], "caution": "Some of these results are doubtful; see the notes after them.", "values": {"barrier_in_all_three_directions_eV": 2.06, "hops_calculated_in_DFT": [{"between": "form A and form B", "atoms_move_by_Å": [2.56, 1.2], "saddle_above_the_lowest_form_eV": 1.7}, {"between": "form A and form A", "atoms_move_by_Å": [2.95, 2.4], "saddle_above_the_lowest_form_eV": 2.06}], "neighbours_of_the_atom_that_moves_farthest": {"at_the_limiting_saddle": "3 O at 2.04 to 2.08 Å and 2 Ir at 2.47 Å", "nearest_other_atom_there": "Ca at 2.43 Å", "nearest_O_there_had_they_not_moved": "1.69 to 1.94 Å"}, "size_correction_in_the_barrier_eV": -0.01, "by_the_learned_potential_alone": {"barrier_in_all_three_directions_eV": 2.0, "energies_along_the_limiting_hop_without_size_correction_eV": [0.0, 0.62, 2.01, 1.61, 1.0, 0.35, 0.0], "limiting_hop_bows_by_Å": 0.3}}, "structure": {"cell": {"a": 3.17, "b": 9.778, "c": 7.288}, "sites": [["Ca", "4c", 0, 0.2483, 0.25], ["Ir", "4a", 0, 0, 0], ["O", "4c", 0, 0.9217, 0.25], ["O", "8f", 0, 0.3745, 0.5506]], "relaxed_in": "r²SCAN", "starting_structure": "a measured one from the Crystallography Open Database"}, "ground_state": {"method": "r²SCAN", "program": "dft", "energy_above_hull_meV_per_atom": 0, "magnetic_order": "antiferromagnetic", "kind_of_order_is_decided_in_this_method": false}, "notes_on_the_results": {"notes": ["The supercell has 100 atoms and repeats every 9.3 Å, with the crystal's lattice held. The interstitial is neutral, since the crystal comes out as a metal. If the real one has a gap, its interstitial may be charged, and have another barrier.", "As the potential relaxes it, without DFT, the interstitial can rest in several forms. Form A is at (0.00, 0.49, 0.25), with 4 O at 2.06 to 2.14 Å, 2 more O at 2.44 Å, 4 Ir at 2.56 Å and 3 Ca at 2.70 to 3.05 Å. Form B, which is 0.23 eV higher, is a pair of Ca atoms 2.40 Å apart, in place of one on a site of Ca.", "The path also needs 1 other kind of hop, with a lower saddle, which this calculation left to the potential.", "The supercell's net moment is 1.6 μB with the interstitial at rest, and 1.3 at the saddle. Each was started from one pattern of spins, and other states of the spins or orbitals, which weren't searched, could shift the barrier.", "On the potential's interstitial and saddle, r²SCAN found forces of 0.12 eV/Å (rms). Relaxing them in r²SCAN moved atoms by up to 0.08 Å. That took 1 step for the interstitial and 1 step for the saddle.", "Of 21 candidate hops, the potential has a finished band for 16. The search dropped 4 of the 21 beforehand, for lying over about 5 eV halfway or for sliding to another resting place. With no correction for the cell's size, it has the limiting hop's top at 2.01 eV. The lowest hop that this calculation left to the potential is one from form B to form B, in which 3 atoms move together, by 2.03, 1.20 and 1.20 Å, with its top at 1.21 eV. Those with no finished band include one from form B to form B, in which 3 atoms move, by 3.17, 1.20 and 1.20 Å, whose roughly relaxed middle lies at 2.34 eV.", "The easiest path, which crosses the crystal in the ac plane, takes 1.07 eV, by a calculation that rests partly on structures which only the potential relaxed.", "To the potential this lattice is squeezed, with a mean pressure of 5.3 GPa, which can shift its own values. PET-OMat takes no spins as input, and learned mostly from parallel ones.", "In the supercell the potential has 1.21 eV for the saddle that limits its own easiest path, and on the same structures, with no atom moved, a second potential, MACE-MPA-0, has 0.75 eV.", "The remaining notes are on the crystal's structure and ground state.", "Learned potentials relaxed some other structures of this formula and put them higher, and DFT didn't calculate them, so one may still be lower.", "The magnetic order is undecided, since the lowest states are too close to rank with confidence.", "Spin–orbit coupling takes the ground state's density of states at the Fermi level from 0.24 to 0.34 per eV per atom."]}, "run_times": {"this_property": ["The learned potential PET-OMat, relaxations and nudged elastic bands for an interstitial's hops, then single points of the smaller cell in MACE-MPA-0 (101 atoms, at least 16 paths, minima and saddles relaxed again with 301 atoms): 2.5 h on 16 vCPUs (AMD EPYC).", "The learned potential PET-OMat, finite-difference Hessian to precondition DFT's steps, 3 runs (101 atoms): 76 to 81 s each on 4 vCPUs (AMD EPYC), summing to 3.9 min.", "r²SCAN single point, 6 runs (101 atoms, 48 k-points, spin-polarised): 2.7 to 4.4 min each on 16 vCPUs (AMD EPYC), summing to 20 min.", "Together these used 45 vCPU-hours."]}}